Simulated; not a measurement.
{"formula": "VSbSe3", "space_group": "Pnma", "property": "magnetic ground state among collinear orders", "method": {"name": "r²SCAN+rVV10", "program": "dft", "known_error": "On insulators without a U in our tests, it told rightly whether a magnet has a net moment or is an antiferromagnet in 124 of 135, missed measured ordered moments by 0.4 μB on average, and gave an order to 9 of 22 that really have none. Its competing phases and elements may have used any of our builds. Put on one zero, their energies agreed within 0.13 meV per atom in nine of ten, but about one magnetic run in fifty ended in another state."}, "notes": ["The moments are spins alone, and a site's is that within a sphere whose radius is about 0.4 of its atom's shortest bond.", "A label such as Se1 counts that element's sites, in the structure's order.", "The values with spin–orbit coupling rest on a further run, with no atom moved and the spins started along c. All the others leave it out.", "Without a U, the gap in r²SCAN+rVV10 of a compound with moments on an open d shell can be several times too narrow."], "caution": "Some of these results are doubtful; see the notes after them.", "structure": {"cell": {"a": 8.82, "b": 3.808, "c": 14.152}, "sites": [["V", "4c", 0.1309, 0.25, 0.0388], ["Sb", "4c", 0.0265, 0.25, 0.6478], ["Se", "4c", 0.0163, 0.25, 0.8838], ["Se", "4c", 0.1773, 0.25, 0.4875], ["Se", "4c", 0.281, 0.25, 0.201]], "relaxed_in": "r²SCAN+rVV10", "starting_structure": "a calculated one from the Alexandria database"}, "values": {"magnetic_order": "ferromagnetic", "kind_of_order_is_decided_in_this_method": true, "net_moment_μB_per_formula_unit": 2.0, "magnetisation_T": 0.2, "site_moments_μB": {"V": 1.83, "Se1": -0.12, "Se2": -0.04, "Se3": -0.05}, "with_spin_orbit": {"sizes_of_spin_moments_μB": {"V": 1.83}, "net_spin_moment_μB_per_formula_unit": 2.0}, "without_it_on_the_same_k_points": {"sizes_of_spin_moments_μB": {"V": 1.83}, "net_spin_moment_μB_per_formula_unit": 2.0}, "list_of_orders": [{"order": "parallel spins", "energy_meV_per_magnetic_atom": 0}, {"order": "spins opposed in none of the V–V pairs at 3.19 Å, none at 3.81 Å, all at 6.87 Å and half at 7.43 Å", "energy_meV_per_magnetic_atom": 2.3}, {"order": "spins opposed in none of the V–V pairs at 3.19 Å, none at 3.81 Å, none at 6.87 Å and all at 7.43 Å", "energy_meV_per_magnetic_atom": 5.0}, {"order": "spins opposed in half of the V–V pairs at 3.19 Å, none at 3.81 Å, half at 6.87 Å and half at 7.43 Å", "energy_meV_per_magnetic_atom": 140}, {"order": "spins opposed in all of the V–V pairs at 3.19 Å, none at 3.81 Å, none at 6.87 Å and half at 7.43 Å", "energy_meV_per_magnetic_atom": 277}]}, "ground_state": {"method": "r²SCAN+rVV10", "program": "dft", "energy_above_hull_meV_per_atom": 0}, "notes_on_the_results": {"notes": ["By their coarse meshes of k-points, the list's energies can be several meV off.", "This is the lowest state found from 12 collinear starts. The list's distances and energies, per V, are from rougher runs with fewer k-points, on the structure relaxed from parallel spins. With the two compared states relaxed and with the full k-points, the best other state lies 2.3 meV per V higher. The list leaves out further states, from +181 up. In the list, the states at +140 and +277 are metals."]}}